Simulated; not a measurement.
{"formula": "Rh3PtGa2", "space_group": "Pmc2_1", "property": "electric field gradients and quadrupole couplings", "method": {"name": "r²SCAN", "program": "dft", "known_error": "These runs use's own PAW data, which differ from the ground state's."}, "notes": ["The gradients are for atoms at rest. Vzz is the tensor's principal value of largest size. A coupling is the size of eQVzz/h, for the isotope's tabulated quadrupole moment Q (Stone, IAEA, INDC(NDS)-0833, 2021). A site's number counts its element's sites in the structure's order.", "Spin–orbit coupling is left out, which can move the gradients at and beside Pt. In our tests it moved some heavy elements' by next to nothing, and Bi's in Bi₂Se₃ by over half.", "We haven't compared a gradient at Pt with measurement, so the known error doesn't cover it."], "caution": "Some of these results are doubtful; see the notes after them.", "values": {"sites": {"Rh1": {"Vzz_1e21_V_per_m2": 1.22, "asymmetry": 0.03}, "Rh2": {"Vzz_1e21_V_per_m2": -3.34, "asymmetry": 0.4}, "Rh3": {"Vzz_1e21_V_per_m2": 2.15, "asymmetry": 0.9}, "Pt": {"Vzz_1e21_V_per_m2": -9.3, "asymmetry": 0.14, "Vzz_axis": "towards a neighbouring Pt"}, "Ga1": {"Vzz_1e21_V_per_m2": 3.97, "asymmetry": 0.14, "isotope": "69Ga", "quadrupole_coupling_size_MHz": 16.4, "highest_NQR_line_MHz": 8.24}, "Ga2": {"Vzz_1e21_V_per_m2": 4.87, "asymmetry": 0.1, "isotope": "69Ga", "quadrupole_coupling_size_MHz": 20.1, "highest_NQR_line_MHz": 10.1}}}, "structure": {"cell": {"a": 4.098, "b": 7.716, "c": 5.316}, "sites": [["Rh", "2a", 0, 0.0289, 0], ["Rh", "2a", 0, 0.3186, 0.3642], ["Rh", "2b", 0.5, 0.1807, 0.705], ["Pt", "2b", 0.5, 0.4687, 0.0712], ["Ga", "2a", 0, 0.344, 0.844], ["Ga", "2b", 0.5, 0.1451, 0.2299]], "relaxed_in": "r²SCAN", "starting_structure": "a calculated one from the Alexandria database"}, "ground_state": {"method": "r²SCAN", "program": "dft", "energy_above_hull_meV_per_atom": 0, "magnetic_order": "none"}, "notes_on_the_results": {"notes": ["Among the atoms of Pt, Vzz lies along 2 different directions.", "By Löwdin's projections in the DFT code, Pt's d orbitals hold 8.97 electrons, and dxy + dx²−y² − (dxz + dyz)/2 − dz² is +0.04, with z along the axis of Vzz. These counts move charge from anions to cations, so they compare only between sites with like neighbours, and to about 0.03 electron. A positive imbalance makes Vzz more positive, but uneven p orbitals, which aren't counted, often outweigh it.", "The gradient at Pt is what is left of large parts that cancel.", "At Rh1, Rh2, Rh3, Ga1 and Ga2, a coarser mesh of k-points may change the gradient by up to a quarter, or by 0.04 × 10²¹ V/m² where it is small.", "Where the asymmetry is near 1, Vzz's sign and axis say little."]}, "run_times": {"this_property": ["r²SCAN single point with electric field gradients (12 atoms, 1,092 k-points): 2.1 min on 4 vCPUs (Intel Xeon).", "r²SCAN single point with electric field gradients on a coarser k-mesh as a check (12 atoms, 504 k-points): 1.7 min on 4 vCPUs (Intel Xeon).", "r²SCAN single point (12 atoms, 504 k-points): 71 s on 4 vCPUs (AMD EPYC).", "Together these used 20 vCPU-minutes."]}}